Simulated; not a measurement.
{"formula": "Ag4ZnAl", "space_group": "Cmmm", "property": "electric field gradients and quadrupole couplings", "method": {"name": "r²SCAN", "program": "dft", "known_error": "In our tests on 74 crystals, 83 quadrupole couplings of various elements lay typically 10% from the measured ones, and within 25% four times in five, though small ones can be far off."}, "notes": ["The gradients are for atoms at rest. Vzz is the tensor's principal value of largest size. A coupling is the size of eQVzz/h, for the isotope's tabulated quadrupole moment Q (Stone, IAEA, INDC(NDS)-0833, 2021). A site's number counts its element's sites in the structure's order."], "caution": "Some of these results are doubtful; see the notes after them.", "values": {"sites": {"Ag1": {"Vzz_1e21_V_per_m2": -0.72, "asymmetry": 0.94}, "Ag2": {"Vzz_1e21_V_per_m2": null}, "Zn": {"Vzz_1e21_V_per_m2": null}, "Al": {"Vzz_1e21_V_per_m2": 0.11, "asymmetry": 0.35, "Vzz_axis": "along b", "isotope": "27Al", "quadrupole_coupling_size_MHz": 0.406, "highest_NQR_line_MHz": 0.119}}}, "structure": {"cell": {"a": 4.479, "b": 9.696, "c": 4.48}, "sites": [["Ag", "4i", 0, 0.3435, 0], ["Ag", "4j", 0, 0.1575, 0.5], ["Zn", "2a", 0, 0, 0], ["Al", "2c", 0.5, 0, 0.5]], "relaxed_in": "r²SCAN", "starting_structure": "a calculated one from the Alexandria database"}, "ground_state": {"method": "r²SCAN", "program": "dft", "energy_above_hull_meV_per_atom": 21, "magnetic_order": "none"}, "notes_on_the_results": {"notes": ["In 10²¹ V/m², Vzz comes out as +0.56 (asymmetry 0.76) at Ag2 and +0.21 (asymmetry 0.50) at Zn. That isn't given as a value, since it changes much with the k-points.", "At Al, a coarser mesh of k-points changes the gradient by 35%.", "By Löwdin's projections, Al's p orbital along the axis of Vzz holds 0.98 electrons, and the two across it 1.02 each on average. These counts move charge from anions to cations, so they compare only between sites with like neighbours, and to about 0.03 electron. In our tests an imbalance of under 0.2 electron followed the gradient poorly.", "At Ag1, a coarser mesh of k-points may change the gradient by up to a quarter, or by 0.04 × 10²¹ V/m² where it is small.", "Where the asymmetry is near 1, Vzz's sign and axis say little."]}, "run_times": {"this_property": ["r²SCAN single point with electric field gradients (6 atoms, 3,888 k-points): 18 s on 16 vCPUs (AMD EPYC).", "r²SCAN single point with electric field gradients (6 atoms, 1,890 k-points): 28 s on 4 vCPUs (AMD EPYC).", "r²SCAN single point (6 atoms, 972 k-points): 22 s on 4 vCPUs (AMD EPYC).", "Together these used 8.1 vCPU-minutes."]}}